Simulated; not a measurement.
{"formula": "Pd6Ag3Sb", "space_group": "P2_1/m", "property": "orbital make-up of the electronic states", "method": {"name": "r²SCAN, with Löwdin's projections of the states", "program": "our DFT code", "known_error": "In our tests on 61 crystals, our DFT code and VASP agreed within 0.05 eV on a centre and 1 point on a share nine times in ten, but another choice of orbitals often changes a share by 10 to 60% of itself, and typically moves a centre by 0.1 eV, or by 0.3 for an early metal's d and 0.7 for a metal's p."}, "notes": ["Our DFT code projects the states on free atoms' orbitals, made orthogonal by Löwdin's method, and our own script averages over energy, so counts and shares are approximate.", "A shell's centre is the mean energy of the middle 80% of its filled states, over all its element's atoms, and its marks are the means around their 10% and 90% points. Its count includes its share of the bonds, so a formally empty shell has one too.", "Energies are from the Fermi level, and states are counted down to −12 eV, or −17 for Sb 5s and Sb 5p. A shell may have gaps between its marks, so its centre is a mean and needn't be a level. Weight in a distant band can pull a mark far out, and the centre too.", "Densities of states are of both spins, and are converged to about 5%, except beside narrow peaks and in dips. Those at the Fermi level are averaged over about 0.1 eV, so beside a steep edge they take in its tail.", "The rest of the states lies in shells that aren't named, such as most elements' outer s, or in no orbital, as between the atoms. Most metals' empty p shells aren't projected on, so their neighbours' counts and shares take in part of that weight.", "These states are calculated without spin–orbit coupling, which would split Sb 5p."], "structure": {"cell": {"a": 8.746, "b": 4.099, "c": 9.103, "beta": 94.63}, "sites": [["Pd", "2e", 0.0454, 0.25, 0.402], ["Pd", "2e", 0.2586, 0.25, 0.0044], ["Pd", "2e", 0.3368, 0.25, 0.3128], ["Pd", "2e", 0.4544, 0.25, 0.5973], ["Pd", "2e", 0.6252, 0.25, 0.177], ["Pd", "2e", 0.8634, 0.25, 0.7932], ["Ag", "2e", 0.1605, 0.25, 0.7026], ["Ag", "2e", 0.7506, 0.25, 0.4914], ["Ag", "2e", 0.945, 0.25, 0.0995], ["Sb", "2e", 0.5812, 0.25, 0.8649]], "relaxed_in": "r²SCAN", "starting_structure": "a calculated one from the Alexandria database"}, "values": {"filled_shells": {"Pd 4d": {"electrons_per_atom": 9.4, "centre_eV": -2.47, "lower_mark_eV": -4.7, "upper_mark_eV": -0.9}, "Ag 4d": {"electrons_per_atom": 9.8, "centre_eV": -4.25, "lower_mark_eV": -5.3, "upper_mark_eV": -2.2}, "Sb 5s": {"electrons_per_atom": 1.6, "centre_eV": -10.17, "lower_mark_eV": -11.6, "upper_mark_eV": -2.4}, "Sb 5p": {"electrons_per_atom": 3.1, "centre_eV": -4.71, "lower_mark_eV": -6.3, "upper_mark_eV": -1.1}}, "states_at_the_fermi_level_per_eV_per_atom": 0.32, "mean_states_per_eV_per_atom_in_ranges_from_the_fermi_level": {"−1.5 to 0 eV": 1.2, "−0.3 to 0 eV": 0.46, "0 to 0.3 eV": 0.29, "0 to 1.5 eV": 0.3}, "shares_at_the_fermi_level_percent": {"Pd 4d": 54, "Sb 5p": 12, "Ag 4d": 5, "Sb 5s": 4, "the rest": 26}, "states_at_the_fermi_level_per_eV_per_atom_of_its_element": {"Pd 4d": 0.28, "Ag 4d": 0.054, "Sb 5s": 0.11, "Sb 5p": 0.38}}, "ground_state": {"method": "r²SCAN", "program": "our DFT code", "energy_above_hull_meV_per_atom": 18, "magnetic_order": "none"}, "notes_on_the_results": {"notes": ["Within 1.5 eV of the Fermi level the density of states, per eV and atom and averaged over about 0.1 eV, is highest (1.98) at the lower end of that range. Within 1.5 eV of the Fermi level it is lowest (0.26) at +0.75 eV."]}, "run_times": {"this_property": ["Our DFT code, r²SCAN single point with density of states (20 atoms, 144 k-points, 1,024-point k-mesh for the density of states): 4.5 min on 16 vCPUs (Intel Xeon)."]}}